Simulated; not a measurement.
{"formula": "EuMo2Ge2N", "space_group": "P4/mmm", "property": "Bader charges", "method": {"name": "r²SCAN, with Bader's analysis of the density", "program": "our DFT code", "known_error": "In our tests on over 100 crystals, our DFT code's and VASP's mean charges of an element differed by 0.01 e in the median, and by about 0.3 e at most, in perchlorates, where our DFT code's match a calculation with all the electrons."}, "notes": ["A Bader charge is not an oxidation state: in a salt it's usually smaller, and in an alloy it also counts how the atoms share the space.", "Our own script averages the atoms' charges, and gives any maximum of the density on a bond between two like atoms of a non-metal or metalloid to those atoms.", "Electrons between the atoms, as in an electride, count as an atom's unless the density has a maximum there.", "The remaining notes are on the crystal's structure and ground state.", "r²SCAN puts Eu's filled 4f levels too high, which narrows the gap of a compound of divalent Eu or closes it, and its volume can be 5% too small. It also binds trivalent Eu too weakly, by about 0.6 eV for each Eu atom beyond its usual error, in our test against measurement.", "r²SCAN can choose the wrong magnetic order in a metal."], "values": {"mean_charges_e": {"Eu": 1.37, "Mo": 0.82, "Ge": -0.75, "N": -1.51}, "mean_basin_volumes_Å3": {"Eu": 18.3, "Mo": 14.9, "Ge": 19.9, "N": 10.8}}, "structure": {"cell": {"a": 4.165, "c": 5.695}, "sites": [["Eu", "1a", 0, 0, 0], ["Mo", "2e", 0, 0.5, 0.5], ["Ge", "2h", 0.5, 0.5, 0.2143], ["N", "1b", 0, 0, 0.5]], "relaxed_in": "r²SCAN", "starting_structure": "a calculated one, made by putting other elements into a structure from the Materials Project or the Crystallography Open Database and relaxing it with the learned potential PET-OMat"}, "ground_state": {"method": "r²SCAN", "program": "our DFT code", "energy_above_hull_meV_per_atom": 4, "magnetic_order": "ferromagnetic"}, "run_times": {"this_property": ["Our DFT code, r²SCAN single point with Bader charges (6 atoms, 864 k-points, spin-polarised): 45 s on 4 vCPUs (AMD EPYC)."]}}